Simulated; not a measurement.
{"film": "amorphous In–W–Zn oxide (In:W:Zn = 3:1:2)", "atoms_in_a_cell": {"In": 30, "W": 10, "Zn": 20, "O": 95}, "method": "Plane-wave PAW calculations in our DFT code, on periodic amorphous cells of 52 to 72 metal atoms, which a learned potential quenched and r²SCAN relaxed. The other methods are single points there, and the nuclei are at rest. DD-PBE0 has 1/ε∞ of exact exchange, and HISS is a double range-separated hybrid. DD-RSH-CAM has Thomas and Fermi's range here, counting any filled outer d shells, which isn't fitted to ε(q) as the published method's is. In the gaps that share is 0.254 and that range 1.26 Å⁻¹, while for ε∞ DD-PBE0's share is 1.11 over r²SCAN's ε∞ of the cell. The structures are from the one k-point (¼, ¼, ¼), and the levels and masses from a 2×2×2 mesh that includes Γ. Permittivities are by perturbation theory, with the field on a shifted 2×2×2 mesh in r²SCAN, and at that one k-point in DD-PBE0, which lowered a hybrid's ε∞ by 1% in a cell of InGaZnO₄. The middle of the smooth cutoff is at 540 eV, or 510 in the hybrids and 570 in TASK, and the ageing's trials were at 330.", "film's_making": "The film is modelled by 6 cubic and periodic cells of 155 atoms, with no surface and no hydrogen of their own. They're fully oxidised (In at +3, W at +6, Zn at +2), so no cation dopes them, and they have no carriers. A learned potential cooled each from a melt, at 30 K/ps from 1,900 to 700 K, at no pressure. Its cations began mixed at random, and cells so small can't show whether they would separate. r²SCAN relaxed the cells to zero pressure, though a cube keeps a shear stress, mostly of 1 to 2 GPa, and aged them: it put a vacancy (neutral, and +2) or a proton at each O, or a hydride beside each metal atom, relaxed, undid that and relaxed again, and kept forms that were over 0.04 eV lower with no O–O or metal–metal bond. A wider search can still find lower ones. A sputtered or ALD film isn't made so, and its structure may differ.", "definitions": "The gap is from the highest filled level to the lowest empty one. The former is a localised tail state, so it isn't a Tauc gap. An edge's zero is the electrostatic potential within 0.5 Å of the O nuclei, less the free atom's, as a mean. It depends on the PAW datasets, so only changes between films in one method mean anything. Those aren't band offsets, since the zero moves with O's neighbours, as a core level does. The mass is the mean of three at the conduction band's minimum, with no carriers. The ions' part is harmonic and at fixed strain, and one soft mode can raise it greatly, so a film's is its cells' median. A metal atom is bonded to each O within 2.65 Å for In, 2.55 Å for W and 2.5 Å for Zn. The number of atoms that a state is spread over is the inverse of the sum of their shares' squares. Bragg strength is the mean of the three largest |⟨exp(ik·r)⟩|², and crystal-like atoms are counted by Steinhardt's q₆, each for the more ordered of the cations and the anions. A cell that passed 0.35 or 25% was dropped.", "known_errors": "The following tests are of the same methods in amorphous In–Ga–Zn oxides, and not in this film. In one cell of InGaZnO₄, Γ alone gave gaps within 0.05 eV (1.1%) of this mesh's in r²SCAN, TASK, HSE06, PBE0, DD-RSH-CAM and G₀W₀, and finer meshes raised r²SCAN's ε∞ by 0.4%. G₀W₀'s gap there, at Γ, was 21% wider from HSE06 than from r²SCAN. Before any ageing, eight cells of InGaZnO₄ that were three times as large had mean gaps at Γ 11 ± 4% narrower in r²SCAN and 7 ± 2% in HSE06 than eight of 168 atoms (with standard errors). So the gap isn't converged in size, probably since a larger cell holds a deeper tail state. In r²SCAN those cells were 1.3 ± 0.8% denser, and their mean bonds 0.1 to 0.2% longer. For ten cells drawn at random across the films, r²SCAN in VASP (at 600 eV, with its own PAW datasets) gave gaps at Γ 1.2 to 2.7% narrower than our DFT code's, and pressures of 0.8 to 1.1 GPa, which our DFT code's stiffnesses turn into 0.8 to 1.2% more volume. With harder datasets, at 750 eV and Γ alone, one of them had −0.6 GPa.", "lab_check": "Measured amorphous oxides with Sn, Si or Mg were compared with the nearest of our films, or with a mean of two. Films with W, Al, Hf or any other added cation weren't checked, nor were any masses, edges or permittivities. Four densities, of In–Si and In–Sn oxides, were 7.2% off in r²SCAN (root mean square), and their changes by 60% of the measured ones, which misses our bars of 5 and 50%. In–Si's three were 5 to 9% too high and In–Sn's 4% too low, but they were measured in different ways. With no bar set, ours were 16 and 21% denser than an ALD Sn–Zn oxide and SnO₂ from solution. The peaks of nine In–O, Sn–O and Zn–O bond lengths were 0.8% off (root mean square), within our bar of 2%. Against six measured gaps of oxides with Sn or Mg, HSE06's were 17 to 45% too narrow (31% on average), which misses our bar of 15%, r²SCAN's 63% and TASK's 36%, while DD-RSH-CAM's were on average 18% too wide. HISS's and DD-PBE0's were 12 and 15% off, either way (root mean squares). No method gave the changes from film to film better than guessing none, though the papers' ways of reading a gap differ by about as much as their films do. A measured gap is an extrapolated onset, which leaves out the tail states that set these.", "network_in_r²SCAN": {"percent_of_atoms_by_their_number_of_bonds": {"In": {"4": 2, "5": 43, "6": 52, "7": 2}, "W": {"4": 3, "5": 35, "6": 62}, "Zn": {"3": 2, "4": 71, "5": 25, "6": 2}, "O": {"1": 0, "2": 16, "3": 45, "4": 39, "5": 0}}, "bonds'_quartiles_Å": {"In–O": [2.103, 2.159, 2.236], "W–O": [1.803, 1.886, 2.0], "Zn–O": [1.952, 1.996, 2.057]}, "percent_of_linked_polyhedra_that_share": {"a corner": 77, "an edge": 23, "a face": 0}, "radius_of_a_cell's_widest_void_to_the_nuclei_Å": 2.5, "Bragg_strength": 0.18, "percent_of_crystal-like_atoms": 3, "mean_Bader_charges_e": {"In": 1.96, "W": 3.07, "Zn": 1.33, "O": -1.22}}, "edge_states_in_HSE06": {"highest_filled": {"atoms_that_it_is_spread_over": 9, "percent_on": {"In": 2, "W": 0, "Zn": 10, "O": 87}}, "lowest_empty": {"atoms_that_it_is_spread_over": 123, "percent_on": {"In": 32, "W": 3, "Zn": 12, "O": 53}}}, "warnings_on_these_values": ["permittivities: soft_polar_mode (in 6 of 6 cells)", "DD-PBE0's ε∞: coarse_field_mesh (in 6 of 6 cells)"], "values": {"gap, in eV": {"mean": {"r²SCAN": 1.84, "TASK": 2.74, "HSE06": 2.92, "HISS": 3.8, "DD-PBE0": 3.68, "DD-RSH-CAM": 4.47}, "standard_deviation_over_cells": {"r²SCAN": 0.09, "TASK": 0.11, "HSE06": 0.11, "HISS": 0.12, "DD-PBE0": 0.11, "DD-RSH-CAM": 0.14}}, "valence edge against a reference at the O atoms, in eV": {"mean": {"r²SCAN": -10.01, "TASK": -10.47, "HSE06": -10.8, "HISS": -11.79, "DD-PBE0": -11.24, "DD-RSH-CAM": -12.01}, "standard_deviation_over_cells": {"r²SCAN": 0.08, "TASK": 0.1, "HSE06": 0.1, "HISS": 0.11, "DD-PBE0": 0.1, "DD-RSH-CAM": 0.12}}, "conduction edge against a reference at the O atoms, in eV": {"mean": {"r²SCAN": -8.17, "TASK": -7.73, "HSE06": -7.87, "HISS": -7.99, "DD-PBE0": -7.56, "DD-RSH-CAM": -7.55}, "standard_deviation_over_cells": {"r²SCAN": 0.05, "TASK": 0.06, "HSE06": 0.05, "HISS": 0.05, "DD-PBE0": 0.05, "DD-RSH-CAM": 0.05}}, "electron's effective mass, in m₀": {"mean": {"r²SCAN": 0.352, "TASK": 0.478, "HSE06": 0.365}, "standard_deviation_over_cells": {"r²SCAN": 0.01, "TASK": 0.064, "HSE06": 0.008}}, "optical permittivity ε∞": {"mean": {"r²SCAN": 4.36, "DD-PBE0": 3.93}, "standard_deviation_over_cells": {"r²SCAN": 0.13, "DD-PBE0": 0.12}}, "ions' part of the static permittivity": {"median": {"r²SCAN": 14.8}, "standard_deviation_over_cells": {"r²SCAN": 2.6}}, "density, in g/cm³": {"mean": {"r²SCAN": 6.67}, "standard_deviation_over_cells": {"r²SCAN": 0.16}}, "mean In–O bond, in Å": {"mean": {"r²SCAN": 2.183}, "standard_deviation_over_cells": {"r²SCAN": 0.009}}, "mean W–O bond, in Å": {"mean": {"r²SCAN": 1.921}, "standard_deviation_over_cells": {"r²SCAN": 0.016}}, "mean Zn–O bond, in Å": {"mean": {"r²SCAN": 2.018}, "standard_deviation_over_cells": {"r²SCAN": 0.014}}, "mean number of bonds of In": {"mean": {"r²SCAN": 5.54}, "standard_deviation_over_cells": {"r²SCAN": 0.14}}, "mean number of bonds of W": {"mean": {"r²SCAN": 5.58}, "standard_deviation_over_cells": {"r²SCAN": 0.23}}, "mean number of bonds of Zn": {"mean": {"r²SCAN": 4.26}, "standard_deviation_over_cells": {"r²SCAN": 0.16}}, "mean number of bonds of O": {"mean": {"r²SCAN": 3.24}, "standard_deviation_over_cells": {"r²SCAN": 0.06}}}, "ageing_in_r²SCAN": {"trials": 3322, "distinct_lower_forms_found,_summed_over_their_rounds": 19, "lower_forms_taken": 6, "each_cell's_fall_in_energy_eV": [0.49, 0.0, 0.05, 0.0, 0.32, 1.25], "like_trials_afterwards_at_random_sites": 144, "falls_of_over_0.04_eV_in_those": []}, "note_on_the_runs": "A run of the ageing, or of its test, holds up to about 50 relaxations, of which only the longest gives the steps and atoms below. A figure in a warning there is one run's.", "run_times": ["anneals by molecular dynamics, and relaxations with a learned potential, and not DFT, 3 runs (155 atoms): 116 to 823 s each on one shared H100.", "r²SCAN relaxation of the atoms and the volume, in our DFT code, 11 runs (155 atoms): 51 to 140 s each on 16 vCPUs (AMD EPYC, Intel Xeon).", "rough r²SCAN relaxations that age the cell, in our DFT code, 1109 runs (154 to 156 atoms): 132 to 2,414 s each on 8 vCPUs (AMD EPYC, Intel Xeon).", "r²SCAN relaxations of the ageing's lower forms, in our DFT code, 5 runs (155 atoms): 76 to 375 s each on 16 vCPUs (Intel Xeon).", "permittivities by perturbation theory, in r²SCAN and then DD-PBE0, in our DFT code, 6 runs (155 atoms): 83 to 99 s each on one H100.", "single points in r²SCAN, TASK, HSE06, HISS, DD-PBE0, DD-RSH-CAM, with the search for lower states, in our DFT code, 6 runs (155 atoms): 164 to 212 s each on one H100.", "effective masses by perturbation theory, in r²SCAN, TASK and HSE06, in our DFT code, 6 runs (155 atoms): 22 to 29 s each on one H100.", "r²SCAN relaxations that test the cell's ageing, in our DFT code, 6 runs (154 to 156 atoms): 2,608 to 7,956 s each on 16 vCPUs (AMD EPYC, Intel Xeon)."]}